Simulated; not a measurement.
{"formula": "Mo2O3(PO4)2", "space_group": "P2_1/m", "property": "band gap", "method": {"name": "HSE06, without phonons or spin–orbit coupling, but for the values that name the coupling", "program": "dft", "known_error": "In our tests on 25 oxides of early transition metals to which it gave 2 to 4 eV, HSE06 missed the measured gap, mostly an edge of absorption, by 0.4 eV on average, and was usually too wide."}, "notes": ["HSE06's band edges were sought on its k-mesh, at points where the ground state's bands lie at or near their edges, and where its own levels pointed to a narrower gap. So a place that symmetry doesn't fix is usually taken from those bands, and is only rough.", "Coordinates of k are in the reciprocal axes of the conventional cell."], "caution": "The crystal's structure or ground state is in some doubt; see the notes after the results.", "values": {"band_gap_eV": 3.14, "gap_type": "indirect, but nearly direct", "valence_top_at": "zone-boundary point k = (0, 0, 0.5)", "conduction_bottom_at": "near k = (0, 0.2, 0.5)", "least_direct_gap_eV": 3.15, "least_direct_gap_at": "zone-boundary point k = (0, 0, 0.5)", "band_gap_with_spin_orbit_eV": 3.13}, "structure": {"cell": {"a": 7.54, "b": 6.349, "c": 9.037, "beta": 105.06}, "sites": [["Mo", "2e", 0.1035, 0.25, 0.2142], ["Mo", "2e", 0.3258, 0.25, 0.6496], ["P", "2e", 0.5657, 0.25, 0.3822], ["P", "2e", 0.9913, 0.25, 0.8317], ["O", "2e", 0.1005, 0.25, 0.7048], ["O", "2e", 0.1275, 0.25, 0.9863], ["O", "2e", 0.145, 0.25, 0.4135], ["O", "2e", 0.3996, 0.25, 0.2493], ["O", "2e", 0.4699, 0.25, 0.8225], ["O", "2e", 0.5187, 0.25, 0.5393], ["O", "2e", 0.8734, 0.25, 0.1553], ["O", "4f", 0.1347, 0.5578, 0.199], ["O", "4f", 0.3108, 0.5545, 0.6173]], "relaxed_in": "r²SCAN", "starting_structure": "a calculated one from the Alexandria database"}, "ground_state": {"method": "r²SCAN", "program": "dft", "energy_above_hull_meV_per_atom": 7, "band_gap_eV": 2.08, "magnetic_order": "none"}, "notes_on_the_results": {"notes": ["At their nearest, the two edges' k-points lie 0.20 Å⁻¹ apart.", "The gap with spin–orbit coupling is HSE06's, less the 0.01 eV that the coupling takes from the gap in r²SCAN on this structure.", "The remaining notes are on the crystal's structure and ground state.", "The crystal lies 7 meV per atom above another structure of this formula, one built by analogy with a form of W₂P₂O₁₁, in space group Pnma."]}, "run_times": {"this_property": ["HSE06 single point with band energies (30 atoms, 24 k-points, bands at 6 k-points): 33 s on 16 vCPUs (AMD EPYC).", "r²SCAN+SOC single point with band energies (30 atoms, 24 k-points, with a search for the band edges over many further k-points): 21 s on 16 vCPUs (AMD EPYC).", "Together these used 14 vCPU-minutes.", "Of these, the runs added for a study of the band edges with spin–orbit coupling (methods run: r²SCAN+SOC) used 5.6 vCPU-minutes.", "A calculation may also rest on runs that weren't added for it."]}}